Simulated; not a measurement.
{"formula": "Zr6NiRu5", "space_group": "Immm", "property": "magnetic moments under pressure", "method": {"name": "r²SCAN, from cells of slightly less and more volume with the shape and atoms relaxed, at 0 K", "program": "dft", "known_error": "In our tests of r²SCAN on three strongly magnetic metals, the net moment's fall with pressure was within 12% of the measured one in two of them, but three times too small in YFe₂, and in 29 crystals whose d ln m/d ln V was 1 or more, another meta-GGA found no magnetic order in half, and typically differed by a factor of two in the rest."}, "notes": ["The remaining notes are on the crystal's structure and ground state.", "r²SCAN can give a metal moments that are too large, or that the real one lacks, and can choose the wrong order."], "values": {"log_moment_slope_with_log_volume": 1.82, "hydrostatic_bulk_modulus_GPa": 181}, "structure": {"cell": {"a": 4.602, "b": 6.505, "c": 13.808}, "sites": [["Zr", "4g", 0, 0.249, 0], ["Zr", "8l", 0, 0.2507, 0.3339], ["Ni", "2b", 0, 0.5, 0.5], ["Ru", "2c", 0.5, 0.5, 0], ["Ru", "4i", 0, 0, 0.1666], ["Ru", "4j", 0.5, 0, 0.3335]], "relaxed_in": "r²SCAN", "starting_structure": "a calculated one from the Alexandria database"}, "ground_state": {"method": "r²SCAN", "program": "dft", "energy_above_hull_meV_per_atom": 40, "magnetic_order": "antiferromagnetic"}, "notes_on_the_results": {"notes": ["With 2% less and more volume (steps of 0.02 in ln V), and the shape and atoms relaxed, in the same magnetic order, the pressure changes by +3.76 and −3.47 GPa, which is a bulk modulus of 181 GPa. Each 1% of volume changes a by 0.32%, b by 0.34% and c by 0.33%.", "The integral of the spin density's size, which is 0.13 μB per atom, changes by −3.78% when squeezed and by +3.49% when stretched, so d ln m/d ln V is 1.82."]}, "run_times": {"this_property": ["r²SCAN relaxation in a fixed cell, 7 runs (24 atoms, 240 k-points, spin-polarised): from 2.1 min to 4.3 min (both of those: 3 steps) on 16 vCPUs (Intel Xeon), summing to 22 min."]}}